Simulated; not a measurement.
{"formula": "MgRh2Zn3Si2", "space_group": "P3m1", "property": "relaxed structure and formation energy", "method": {"name": "r²SCAN", "program": "dft", "known_error": "On alloys and other crystals with few anions or none in our tests, it missed measured formation enthalpies by 0.05 eV per atom and volumes by 1.5% on average. Its competing phases and elements may have used any of our builds. Put on one zero, their energies agreed within 0.13 meV per atom in nine of ten, but about one magnetic run in fifty ended in another state."}, "notes": ["A learned potential took the relaxation's first steps, and DFT finished it. No distortion of lower symmetry was looked for, except any that an order of spins or orbitals brings, so the crystal may be unstable against one.", "The hull is built from a list of measured and predicted phases of these elements, in the same method. Most of those were relaxed by a learned potential and then loosely by DFT, which in a few left the potential's cell as it was.", "In our tests the cohesive energies of 22 transition metals missed by 0.4 eV per atom on average, and a compound carries its elements' errors in proportion.", "The states at the Fermi level are averaged over about 0.1 eV.", "A label such as Rh1 counts that element's sites, in the structure's order.", "The formation energy is relative to hcp Mg, fcc Rh, hcp Zn and diamond Si.", "Our list of phases has no other structure of this formula, so none was compared."], "values": {"formation_energy_eV_per_atom": -0.498, "energy_above_hull_meV_per_atom": 5, "cohesive_energy_eV_per_atom": 3.79, "band_gap_eV": 0.0, "states_at_fermi_level_per_eV_per_atom": 0.17, "unenhanced_sommerfeld_coefficient_mJ_per_K2_per_mol_of_atoms": 0.39, "density_g_per_cm3": 6.73, "volume_Å3_per_atom": 14.88, "magnetic_order": "none", "dimensions_of_bonding": 3, "is_polar": true, "nearest_neighbours_Å": {"Rh–Si": 2.34, "Zn–Zn": 2.64, "Zn–Si": 2.69, "Mg–Zn": 2.71}, "neighbours": {"Mg": "4 Zn (3 at 2.71 and 1 at 2.95 Å), 4 Rh (1 at 2.75 and 3 at 2.78 Å) and 3 Si at 2.82 Å", "Rh1": "3 Si at 2.34 Å, 7 Zn (1 at 2.64, 3 at 2.73 and 3 at 2.75 Å) and 1 Mg at 2.75 Å", "Rh2": "3 Si at 2.34 Å, 5 Zn (1 at 2.67, 3 at 2.76 and 1 at 2.86 Å) and 3 Mg at 2.78 Å", "Zn1": "3 Zn at 2.64 Å, 4 Rh (1 at 2.64 and 3 at 2.76 Å), 3 Si at 2.72 Å and 1 Mg at 2.95 Å", "Zn2": "3 Si at 2.69 Å, 3 Mg at 2.71 Å, 4 Rh (3 at 2.73 and 1 at 2.86 Å) and 1 Zn at 2.82 Å", "Zn3": "4 Zn (3 at 2.64 and 1 at 2.82 Å), 4 Rh (1 at 2.67 and 3 at 2.75 Å) and 3 Si at 2.79 Å", "Si1": "3 Rh at 2.34 Å and 6 Zn (3 at 2.69 and 3 at 2.79 Å)", "Si2": "3 Rh at 2.34 Å, 3 Zn at 2.72 Å and 3 Mg at 2.82 Å"}, "lowest_mixture_of_other_formulas": [{"formula": "RhZn13", "space_group": "C2/m", "share_of_atoms": 0.404, "formation_energy_eV_per_atom": -0.144, "structure_is_from": "the Materials Project"}, {"formula": "MgRhSi", "space_group": "Pnma", "share_of_atoms": 0.375, "formation_energy_eV_per_atom": -0.745, "structure_is_from": "OQMD"}, {"formula": "Rh3Si4", "space_group": "Pnma", "share_of_atoms": 0.135, "formation_energy_eV_per_atom": -0.739, "structure_is_from": "the Materials Project"}, {"formula": "Rh4Si5", "space_group": "P2_1/m", "share_of_atoms": 0.086, "formation_energy_eV_per_atom": -0.764, "structure_is_from": "the Materials Project"}], "energy_above_that_mixture_meV_per_atom": 5}, "structure": {"cell": {"a": 4.059, "c": 8.346}, "sites": [["Mg", "1a", 0, 0, 0], ["Rh", "1a", 0, 0, 0.3296], ["Rh", "1b", "1/3", "2/3", 0.8204], ["Zn", "1a", 0, 0, 0.6463], ["Zn", "1b", "1/3", "2/3", 0.1629], ["Zn", "1b", "1/3", "2/3", 0.501], ["Si", "1c", "2/3", "1/3", 0.3205], ["Si", "1c", "2/3", "1/3", 0.8118]], "relaxed_in": "r²SCAN", "before_relaxation": {"source": "a calculated one from the Open Quantum Materials Database", "space_group": "P3m1", "cell": {"a": 4.099, "c": 8.404}, "sites": [["Mg", "1a", 0, 0, 0], ["Rh", "1a", 0, 0, 0.3294], ["Rh", "1b", "1/3", "2/3", 0.8225], ["Zn", "1a", 0, 0, 0.6473], ["Zn", "1b", "1/3", "2/3", 0.1597], ["Zn", "1b", "1/3", "2/3", 0.5015], ["Si", "1c", "2/3", "1/3", 0.3203], ["Si", "1c", "2/3", "1/3", 0.8146]]}}, "notes_on_the_results": {"notes": ["No lower state came from starting with parallel spins."]}, "run_times": {"relaxation_and_ground_state": ["The learned potential PET-MAD, first guess at the structure, which DFT may not use (8 atoms): 9 s on 4 vCPUs (AMD EPYC).", "r²SCAN single point, 5 runs (8 atoms): from 10 s (108 k-points, spin-polarised) to 19 s (882 k-points) on 4 vCPUs (Intel Xeon), summing to 72 s.", "r²SCAN relaxation (8 atoms, 405 k-points, 6 steps): 6 s on 16 vCPUs (AMD EPYC).", "r²SCAN single point with band energies (8 atoms, 450 k-points, bands at 202 k-points): 7 s on 16 vCPUs (AMD EPYC).", "Together these used 8.9 vCPU-minutes."]}}